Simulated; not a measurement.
{"formula": "Ba2LuOsO6", "space_group": "Fm-3m", "property": "Mössbauer parameters", "of": {"nucleus": "189Os"}, "method": {"name": "r²SCAN", "program": "dft", "known_error": "These runs use the DFT code's usual PAW data, as the ground state did."}, "notes": ["The parameters are for atoms at rest. Velocities are for the γ ray of 36.2 keV. The coupling is eQVzz, for the ground level's tabulated quadrupole moment Q of +860 mb (Stone, IAEA, INDC(NDS)-0833, 2021).", "The hyperfine field rests on the calculated magnetic order, leaves out its orbital and dipolar parts, which can be as large, and isn't given as a value. It has hardly been tested at this nucleus, and may be several times off.", "The isomer shift is against a source of ¹⁸⁹Ir, from the density at the nucleus by a straight line that is fitted to the measured shifts of 5 sites. So few sites, none of them in an alloy, make the known error itself unsure, and three of them are complex ions, which we calculated in salts of our own choice. We haven't compared this nucleus's calculated couplings with measured ones.", "Spin–orbit coupling is left out, which can move the gradients at and beside Lu and Os. In our tests it moved some heavy elements' by next to nothing, and Bi's in Bi₂Se₃ by over half.", "The gradients are those of the magnetic state, whose order, uneven filling of the orbitals or slight distortion can give a site a gradient or an asymmetry that the structure's symmetry forbids.", "The gradient at Os depends on how its open d shell is filled, which spin–orbit coupling, left out here, can change. In our tests on four salts of Fe with nearly degenerate d orbitals, the splittings were mostly 1.6 to 3 times too large.", "The remaining notes are on the crystal's structure and ground state.", "The magnetic orders were compared without spin–orbit coupling, which is strong on Os, and can change which is lowest.", "r²SCAN can choose the wrong magnetic order, or give one to a crystal that really has none."], "caution": "The crystal's structure or ground state is in some doubt; see the notes after the results.", "values": {"sites": {"Os": {"isomer_shift_mm_per_s": -0.08, "quadrupole_coupling_mm_per_s": -0.12, "Vzz_1e21_V_per_m2": -0.17, "asymmetry": 0, "Vzz_axis": "along ⟨100⟩ (towards a neighbouring O)", "contact_hyperfine_field_T": null}}}, "structure": {"cell": {"a": 8.3}, "sites": [["Ba", "8c", 0.25, 0.25, 0.25], ["Lu", "4a", 0, 0, 0], ["Os", "4b", 0.5, 0.5, 0.5], ["O", "24e", 0.2629, 0, 0]], "relaxed_in": "r²SCAN", "starting_structure": "a calculated one from the Alexandria database"}, "ground_state": {"method": "r²SCAN", "program": "dft", "energy_above_hull_meV_per_atom": 0, "magnetic_order": "antiferromagnetic"}, "notes_on_the_results": {"notes": ["At Os the calculation gives a contact hyperfine field of size 104.2 T.", "By Löwdin's projections in the DFT code, Os's d orbitals hold 5.71 electrons, and dxy + dx²−y² − (dxz + dyz)/2 − dz² is 0.00, with z along the axis of Vzz. These counts move charge from anions to cations, so they compare only between sites with like neighbours, and to about 0.03 electron. A positive imbalance makes Vzz more positive, but uneven p orbitals, which aren't counted, often outweigh it.", "The structure's symmetry would allow no gradient at Os, but the magnetic order, or a distortion too slight to be shown, breaks that symmetry.", "The remaining notes are on the crystal's structure and ground state.", "Without a U, the gap in r²SCAN of a compound with moments on an open d shell can be several times too narrow."]}, "run_times": {"this_property": ["r²SCAN single point with electric field gradients (20 atoms, 150 k-points, spin-polarised): 2.1 min on 4 vCPUs (Intel Xeon).", "r²SCAN single point (20 atoms, 150 k-points, spin-polarised): 34 s on 16 vCPUs (AMD EPYC).", "Together these used 18 vCPU-minutes."]}}